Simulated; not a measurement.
{"formula": "YMnAlS4", "space_group": "Imma", "property": "effective masses", "method": {"name": "r²SCAN without spin–orbit coupling or phonons, as the bare bands' conductivity masses, averaged over each edge's carriers at 300 K", "program": "The DFT code and BoltzTraP2 26.3.1", "known_error": "We have no test on magnets, whose masses depend strongly on the functional."}, "notes": ["A carrier's mass is the harmonic mean over directions.", "The distance to the next band is the least at one k-point, among the states within 0.1 eV of the edge.", "The moments are held in their order, which a real crystal may have lost at 300 K. Another order, even of nearly the same energy, can halve or double a heavy mass.", "The remaining notes are on the crystal's structure and ground state.", "r²SCAN can choose the wrong magnetic order, or give one to a crystal that really has none."], "caution": "Some of these results are doubtful; see the notes after them.", "structure": {"cell": {"a": 7.486, "b": 7.561, "c": 10.574}, "sites": [["Y", "4a", 0, 0, 0], ["Mn", "4c", 0.25, 0.25, 0.25], ["Al", "4e", 0, 0.25, 0.6299], ["S", "8h", 0, 0.0072, 0.256], ["S", "8i", 0.2425, 0.25, 0.4971]], "relaxed_in": "r²SCAN", "starting_structure": "a calculated one from the Alexandria database"}, "values": {"electron_mass_mₑ": 0.45, "electron_masses_by_direction_mₑ": {"along a": 0.41, "along b": 0.46, "along c": 0.51}, "electron_density_of_states_mass_mₑ": 0.44, "effective_density_of_conduction_states_at_300_K_per_cm3": 7.3e+18, "distance_to_the_next_conduction_band_of_its_spin_eV": 0.64, "hole_mass_mₑ": 0.9, "hole_masses_by_direction_mₑ": {"along b": 0.58, "along a": 0.62, "along c": 32}, "hole_density_of_states_mass_mₑ": 1.8, "effective_density_of_valence_states_at_300_K_per_cm3": 6e+19, "distance_to_the_next_valence_band_of_its_spin_eV": 0.0}, "ground_state": {"method": "r²SCAN", "program": "dft", "energy_above_hull_meV_per_atom": 75, "magnetic_order": "antiferromagnetic"}, "notes_on_the_results": {"notes": ["The gap of these bands, 0.74 eV, is well under HSE06's, 1.51, so their edges may be other states than the real ones, or have other shapes.", "The magnetic cell is twice as large as the crystal's primitive cell. That folds the bands, so the next band can be the same one, brought from another wavevector.", "The remaining notes are on the crystal's structure and ground state.", "Without a U, the gap in r²SCAN of a compound with moments on an open d shell can be several times too narrow."]}, "run_times": {"this_property": ["r²SCAN single point with band energies, 6 runs (28 atoms, 64 k-points, spin-polarised): from 31 s (bands at 25 k-points) to 2.0 min (bands at 320 k-points) on 16 vCPUs (AMD EPYC), summing to 7.5 min.", "BoltzTraP2, band interpolation and Boltzmann transport (28 atoms, 12 bands, 366 irreducible k-points): 7 s on 4 vCPUs (Intel Xeon).", "Together these used 2.0 vCPU-hours."]}}